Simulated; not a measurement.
{"formula": "Sc6SiAs2Te3", "space_group": "C2/m", "property": "electric field gradients and quadrupole couplings", "method": {"name": "r²SCAN", "program": "dft", "known_error": "In our tests on 74 crystals, 83 quadrupole couplings of various elements lay typically 10% from the measured ones, and within 25% four times in five, though small ones can be far off."}, "notes": ["Spin–orbit coupling is left out, which can move the gradients at and beside Te. In our tests it moved some heavy elements' by next to nothing, and Bi's in Bi₂Se₃ by over half."], "caution": "Some of these results are doubtful; see the notes after them.", "values": {"sites": null}, "structure": {"cell": {"a": 17.632, "b": 3.983, "c": 8.116, "beta": 104.64}, "sites": [["Sc", "4i", 0.1563, 0, 0.099], ["Sc", "4i", 0.174, 0, 0.5643], ["Sc", "4i", 0.4939, 0, 0.7728], ["Si", "2a", 0, 0, 0], ["As", "4i", 0.3332, 0, 0.6662], ["Te", "2c", 0, 0, 0.5], ["Te", "4i", 0.3319, 0, 0.1673]], "relaxed_in": "r²SCAN", "starting_structure": "a calculated one from the Alexandria database"}, "ground_state": {"method": "r²SCAN", "program": "dft", "energy_above_hull_meV_per_atom": 25, "magnetic_order": "none"}, "notes_on_the_results": {"notes": ["The gradients are for atoms at rest. Vzz is the tensor's principal value of largest size, in 10²¹ V/m², and η its asymmetry. C_Q is the size of eQVzz/h, for ⁷⁵As, which has spin 3/2 and Q = +311 mb (Stone, IAEA, INDC(NDS)-0833, 2021). A site's number counts its element's sites in the structure's order. None is given as a value, since a gradient at As didn't settle.", "The gradient at As didn't settle, since its Vzz of about −0.20 changes by 0.05 on a coarser mesh of k-points.", "Vzz at other sites: Sc1 −1.11, Sc2 +0.17, Sc3 +1.03, Si −0.30, Te1 +3.56, Te2 +3.61.", "At another element's site that isn't called unsure, a coarser mesh of k-points may change the gradient by up to a quarter, or by 0.04 × 10²¹ V/m² where it is small."]}, "run_times": {"this_property": ["r²SCAN single point with electric field gradients, 2 runs (12 atoms): 16 s (405 k-points) and 29 s (756 k-points) on 16 vCPUs (AMD EPYC)."]}}